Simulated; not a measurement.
{"formula": "Ba2CuSi2O7", "space_group": "P-42_1m", "property": "magnetic ground state among collinear orders", "method": {"name": "r²SCAN", "program": "dft", "known_error": "On insulators without a U in our tests, it told rightly whether a magnet has a net moment or is an antiferromagnet in 124 of 135, missed measured ordered moments by 0.4 μB on average, and gave an order to 9 of 22 that really have none."}, "notes": ["The moments are spins alone, and a site's is that within a sphere whose radius is about 0.4 of its atom's shortest bond.", "A label such as O3 counts that element's sites, in the structure's order."], "caution": "Some of these results are doubtful; see the notes after them.", "structure": {"cell": {"a": 8.33, "c": 5.282}, "sites": [["Ba", "4e", 0.1671, 0.6671, 0.4916], ["Cu", "2a", 0, 0, 0], ["Si", "4e", 0.3658, 0.8658, 0.0235], ["O", "2c", 0, 0.5, 0.8718], ["O", "4e", 0.3662, 0.8662, 0.7202], ["O", "8f", 0.0789, 0.1974, 0.8459]], "relaxed_in": "r²SCAN", "starting_structure": "a measured one from the Crystallography Open Database"}, "values": {"magnetic_order": "antiferromagnetic", "kind_of_order_is_decided_in_this_method": true, "net_moment_μB_per_formula_unit": 0.0, "site_moments_μB": {"Cu": [0.68, -0.68], "O3": [0.05, -0.05]}, "list_of_orders": [{"order": "the ground state's order (spins opposed in none of the Cu–Cu pairs at 5.28 Å and all at 5.89 Å)", "energy_meV_per_magnetic_atom": -5.9}, {"order": "spins opposed in all of the Cu–Cu pairs at 5.28 Å and all at 5.89 Å", "energy_meV_per_magnetic_atom": -5.9}, {"order": "spins opposed in all of the Cu–Cu pairs at 5.28 Å and half at 5.89 Å", "energy_meV_per_magnetic_atom": -3.0}, {"order": "spins opposed in none of the Cu–Cu pairs at 5.28 Å and half at 5.89 Å", "energy_meV_per_magnetic_atom": -3.0}, {"order": "parallel spins", "energy_meV_per_magnetic_atom": 0}]}, "ground_state": {"method": "r²SCAN", "program": "dft", "energy_above_hull_meV_per_atom": 25}, "notes_on_the_results": {"notes": ["By their coarse meshes of k-points, the list's energies can be several meV off.", "Spins are parallel out to 5.28 Å, and opposed in all of the Cu–Cu pairs at 5.89 Å and in all at 7.91 Å. The spins form alternating (100) layers, 4.2 Å apart.", "This is the lowest state found from seven collinear starts. The list's distances and energies, per Cu, are from rougher runs with fewer k-points, on the structure relaxed from parallel spins. With the full k-points, and relaxed only where that promised a gain, this state lies 5.8 meV per Cu below parallel spins. The list leaves out further states, from 0.0 up.", "Without a U, the gap in r²SCAN of a compound with moments on an open d shell can be several times too narrow."]}}